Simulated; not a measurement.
{"formula": "SrNiBi3", "space_group": "Pmn2_1", "property": "relaxed structure and formation energy", "method": {"name": "r²SCAN+rVV10", "program": "dft"}, "notes": ["A learned potential took the relaxation's first steps, and DFT finished it. No distortion of lower symmetry was looked for, except any that an order of spins or orbitals brings, so the crystal may be unstable against one.", "The values with spin–orbit coupling rest on a further run, with no atom moved. All the others leave it out. In our tests on four compounds of Pb, formation energies lay 0.12 eV per atom below measured enthalpies on average without the coupling, and 0.03 below with it.", "The hull is built from a list of measured and predicted phases of these elements, in the same method. Most of those were relaxed by a learned potential and then loosely by DFT, which in a few left the potential's cell as it was.", "In our tests the cohesive energies of 22 transition metals missed by 0.4 eV per atom on average, and a compound carries its elements' errors in proportion.", "Without spin–orbit coupling, which lowers free atoms of Tl, Pb, Bi and Po, the cohesive energy is too high.", "The states at the Fermi level are averaged over about 0.1 eV.", "A label such as Bi1 counts that element's sites, in the structure's order.", "Our list of phases has no other structure of this formula, so none was compared."], "values": {"formation_energy_eV_per_atom": -0.357, "energy_above_hull_meV_per_atom": 79, "cohesive_energy_eV_per_atom": 3.26, "band_gap_eV": 0.0, "states_at_fermi_level_per_eV_per_atom": 0.51, "unenhanced_sommerfeld_coefficient_mJ_per_K2_per_mol_of_atoms": 1.21, "density_g_per_cm3": 9.24, "volume_Å3_per_atom": 27.8, "magnetic_order": "none", "formation_energy_with_spin_orbit_eV_per_atom": -0.334, "band_gap_with_spin_orbit_eV": 0.0, "states_at_fermi_level_with_spin_orbit_per_eV_per_atom": 0.52, "dimensions_of_bonding": 3, "is_polar": true, "nearest_neighbours_Å": {"Ni–Bi": 2.57, "Sr–Ni": 3.31}, "neighbours": {"Sr": "2 Ni at 3.31 and 3.83 Å and 12 Bi at 3.33 to 4.04 Å", "Ni": "5 Bi (1 at 2.57, 2 at 2.62 and 2 at 2.66 Å) and 2 Sr at 3.31 and 3.83 Å", "Bi1": "1 Ni at 2.57 Å, 4 Sr (1 at 3.33, 2 at 3.48 and 1 at 3.77 Å) and 4 Bi (2 at 3.43 and 2 at 3.47 Å)", "Bi2": "2 Ni at 2.62 and 2.66 Å (134° apart), 6 Bi at 3.39 to 3.71 Å and 4 Sr at 3.55 to 4.04 Å [1 more Bi at 3.88 Å]"}, "lowest_mixture_of_other_formulas": [{"formula": "SrBi2", "space_group": "P2_1/m", "share_of_atoms": 0.6, "formation_energy_eV_per_atom": -0.726, "structure_is_by_analogy": true}, {"formula": "Bi", "share_of_atoms": 0.2}, {"formula": "Ni", "share_of_atoms": 0.2}], "energy_above_that_mixture_meV_per_atom": 79}, "structure": {"cell": {"a": 6.941, "b": 6.379, "c": 6.279}, "sites": [["Sr", "2a", 0, 0.1437, 0], ["Ni", "2a", 0, 0.5984, 0.2535], ["Bi", "2a", 0, 0.8857, 0.5398], ["Bi", "4b", 0.2443, 0.3452, 0.453]], "relaxed_in": "r²SCAN+rVV10", "before_relaxation": {"source": "a calculated one from the Alexandria database", "space_group": "Pmn2_1", "cell": {"a": 7.001, "b": 6.468, "c": 6.386}, "sites": [["Sr", "2a", 0, 0.1474, 0], ["Ni", "2a", 0, 0.5993, 0.2565], ["Bi", "2a", 0, 0.8842, 0.5427], ["Bi", "4b", 0.2444, 0.3432, 0.4554]]}}, "notes_on_the_results": {"notes": ["The formation energy is relative to fcc Sr (ferromagnetic in r²SCAN+rVV10, unlike the real metal; the moments lower that metal by about 8 meV per Sr atom), ferromagnetic fcc Ni and rhombohedral Bi.", "No lower state came from starting with parallel or opposed spins."], "on_the_method": {"known_error": "On compounds with a large volume per atom in our tests, it missed measured formation enthalpies by 0.06 eV per atom and volumes by 1.7% on average. Its competing phases and elements may have used any of our builds. Put on one zero, their energies agreed within 0.13 meV per atom in nine of ten, but about one magnetic run in fifty ended in another state."}}, "run_times": {"relaxation_and_ground_state": ["The learned potential PET-OMat, first guess at the structure, which DFT may not use (10 atoms): 8 s on 4 vCPUs (AMD EPYC).", "r²SCAN+rVV10 single point, 2 runs (10 atoms): 19 s (128 k-points, light settings) and 24 s (36 k-points, spin-polarised) on 4 vCPUs (AMD EPYC).", "r²SCAN+rVV10 single point, 9 runs: from 9 s (10 atoms, 128 k-points, spin-polarised, light settings) to 23 s (20 atoms, 4×4×4 k-mesh, spin-polarised, light settings) on 16 vCPUs (AMD EPYC), summing to 2.5 min.", "r²SCAN+rVV10 relaxation, 2 runs (10 atoms): 19 s (150 k-points, 6 steps) and 24 s (336 k-points, 5 steps) on 16 vCPUs (AMD EPYC).", "r²SCAN+rVV10 single point with band energies (10 atoms, 180 k-points, bands at 174 k-points): 30 s on 16 vCPUs (AMD EPYC).", "r²SCAN+rVV10 single point with density of states (10 atoms, 90 k-points, 720-point k-mesh for the density of states): 19 s on 16 vCPUs (AMD EPYC).", "r²SCAN+rVV10+SOC single point with density of states (10 atoms, 90 k-points, 720-point k-mesh for the density of states): 38 s on 16 vCPUs (AMD EPYC).", "Together these used 78 vCPU-minutes."]}}